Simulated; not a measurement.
{"formula": "TiCuSi", "space_group": "P-62m", "property": "orbital make-up of the electronic states", "method": {"name": "r²SCAN, with Löwdin's projections of the states", "program": "our DFT code", "known_error": "In our tests on 61 crystals, our DFT code and VASP agreed within 0.05 eV on a centre and 1 point on a share nine times in ten, but another choice of orbitals often changes a share by 10 to 60% of itself, and typically moves a centre by 0.1 eV, or by 0.3 for an early metal's d and 0.7 for a metal's p."}, "notes": ["Our DFT code projects the states on free atoms' orbitals, made orthogonal by Löwdin's method, and our own script averages over energy, so counts and shares are approximate.", "A shell's centre is the mean energy of the middle 80% of its filled states, over all its element's atoms, and its marks are the means around their 10% and 90% points. Its count includes its share of the bonds, so a formally empty shell has one too.", "Energies are from the Fermi level, and states are counted down to −12 eV, or −17 for Ti 3d and Si 3p. A shell may have gaps between its marks, so its centre is a mean and needn't be a level. Weight in a distant band can pull a mark far out, and the centre too.", "Densities of states are of both spins, and are converged to about 5%, except beside narrow peaks and in dips. Those at the Fermi level are averaged over about 0.1 eV, so beside a steep edge they take in its tail.", "The rest of the states lies in shells that aren't named, such as most elements' outer s, or in no orbital, as between the atoms. Most metals' empty p shells aren't projected on, so their neighbours' counts and shares take in part of that weight.", "The remaining notes are on the crystal's structure and ground state.", "r²SCAN can give a metal moments that are too large, or that the real one lacks, and can choose the wrong order."], "caution": "The crystal's structure or ground state is in some doubt; see the notes after the results.", "structure": {"cell": {"a": 6.128, "c": 3.784}, "sites": [["Ti", "3f", 0.4253, 0, 0], ["Cu", "3g", 0.7568, 0, 0.5], ["Si", "1a", 0, 0, 0], ["Si", "2d", "1/3", "2/3", 0.5]], "relaxed_in": "r²SCAN", "starting_structure": "a calculated one from the Alexandria database"}, "values": {"filled_shells": {"Ti 3d": {"electrons_per_atom": 3.0, "centre_eV": -1.96, "lower_mark_eV": -5.6, "upper_mark_eV": -0.2}, "Cu 3d": {"electrons_per_atom": 9.7, "centre_eV": -4.11, "lower_mark_eV": -5.3, "upper_mark_eV": -2.7}, "Si 3p": {"electrons_per_atom": 3.4, "centre_eV": -3.7, "lower_mark_eV": -6.4, "upper_mark_eV": -1.4}}, "states_at_the_fermi_level_per_eV_per_atom": 0.26, "mean_states_per_eV_per_atom_in_ranges_from_the_fermi_level": {"−1.5 to 0 eV": 0.48, "−0.3 to 0 eV": 0.59, "0 to 0.3 eV": 0.32, "0 to 1.5 eV": 0.67}, "shares_at_the_fermi_level_percent": {"Ti 3d": 76, "Si 3p": 7, "Cu 3d": 6, "the rest": 10}, "states_at_the_fermi_level_per_eV_per_atom_of_its_element": {"Ti 3d": 0.59, "Cu 3d": 0.048, "Si 3p": 0.058}}, "ground_state": {"method": "r²SCAN", "program": "our DFT code", "energy_above_hull_meV_per_atom": 25, "magnetic_order": "antiferromagnetic"}, "repeats": [{"of": "the analysis of the shells", "report": ["Our own script projected VASP's r²SCAN states of our DFT code's structure on free atoms' orbitals, made orthogonal by Löwdin's method, so counts and shares are approximate.", "Filled states per atom, of the shells that this analysis covers, with their centre, and in brackets their mean energies around the 10% and the 90% mark: Ti 3d, 3.0 electrons at −1.96 eV (−5.64 to −0.24); Cu 3d, 9.7 electrons at −4.12 eV (−5.26 to −2.73); Si 3p, 3.4 electrons at −3.70 eV (−6.36 to −1.36).", "Energies are from the Fermi level, and states are counted down to −12 eV, or −17 for Ti 3d and Si 3p. A shell may have gaps between its marks, and a little weight in a distant band can pull either one far out."]}, {"of": "the analysis of the Fermi level", "report": ["Our own script projected VASP's r²SCAN states of our DFT code's structure on free atoms' orbitals, made orthogonal by Löwdin's method, so counts and shares are approximate.", "States at the Fermi level, per eV and per atom of each element: Ti 3d 0.566, Cu 3d 0.045 and Si 3p 0.056. So the states there are 77% Ti 3d, 6% Cu 3d, 8% Si 3p and 10% in other orbitals.", "All the states, of both spins, per eV and atom: 0.246 at the Fermi level. Below it they average 0.591 over 0.3 eV and 0.484 over 1.5 eV, and above it 0.312 and 0.664.", "Within 1.5 eV of the Fermi level, and averaged over about 0.1 eV, that density is highest (1.13) at +0.70 eV. It is lowest (0.23) at +0.05 eV."]}], "notes_on_the_results": {"notes": ["Within 1.5 eV of the Fermi level the density of states, per eV and atom and averaged over about 0.1 eV, is highest (1.14) at +0.70 eV. Within 1.5 eV of the Fermi level it is lowest (0.23) at +0.05 eV.", "The remaining notes are on the crystal's structure and ground state.", "The crystal lies 25 meV per atom above another structure of this formula, one from the Materials Project in space group Pnma."]}, "run_times": {"this_property": ["Our DFT code, r²SCAN single point with density of states (18 atoms, 245 k-points, 1,521-point k-mesh for the density of states, spin-polarised): 80 s on 16 vCPUs (Intel Xeon)."]}}